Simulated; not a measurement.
{"formula": "Sr2Mn2CmO7", "space_group": "I4/mmm", "property": "relaxed structure and formation energy", "method": {"name": "r²SCAN+U (U = 1.7 eV on Mn)", "program": "dft", "known_error": "On oxides and halides with a U in our tests, it missed measured formation enthalpies by 0.03 eV per atom and volumes by 1% on average."}, "notes": ["DFT took every step of the relaxation. No distortion of lower symmetry was looked for, except any that an order of spins or orbitals brings, so the crystal may be unstable against one.", "The values with spin–orbit coupling rest on a further run, with no atom moved and the spins started along c. All the others leave it out. With Pa to Cm we haven't tested the coupling's effect on the formation energy against measurement, and it can differ much between functionals and between programs.", "The hull is built from a list of measured and predicted phases of these elements, in the same method. Most of those were relaxed by a learned potential and then loosely by DFT, which in a few left the potential's cell as it was.", "The energies of the metals with a U, and of O₂, F₂ and Cl₂, each have a shift that is fitted to measured formation enthalpies.", "The density takes Cm's mass number as 247.", "The states at the Fermi level are averaged over about 0.1 eV.", "A label such as O1 counts that element's sites, in the structure's order.", "Nearly all the compounds of Cm from which the hull is built are copies of like elements' compounds, so a missing competing phase is likelier than usual.", "Curium has no stable isotope, so this crystal is radioactive.", "r²SCAN+U can choose the wrong magnetic order, or give one to a crystal that really has none."], "caution": "Some of these results are doubtful; see the notes after them.", "structure": {"cell": {"a": 3.854, "c": 19.917}, "sites": [["Sr", "4e", 0, 0, 0.183], ["Mn", "4e", 0, 0, 0.4031], ["Cm", "2a", 0, 0, 0], ["O", "2b", 0, 0, 0.5], ["O", "4e", 0, 0, 0.3072], ["O", "8g", 0, 0.5, 0.0902]], "relaxed_in": "r²SCAN+U (U = 1.7 eV on Mn)", "before_relaxation": {"source": "a calculated one, made by putting other elements into a structure from the Materials Project or the Crystallography Open Database, with its cell estimated from like compounds, by learned potentials and a fit to DFT's volumes", "space_group": "I4/mmm", "cell": {"a": 3.858, "c": 19.903}, "sites": [["Sr", "4e", 0, 0, 0.1829], ["Mn", "4e", 0, 0, 0.4026], ["Cm", "2a", 0, 0, 0], ["O", "2b", 0, 0, 0.5], ["O", "4e", 0, 0, 0.3063], ["O", "8g", 0, 0.5, 0.0901]]}}, "values": {"formation_energy_eV_per_atom": -2.794, "energy_above_hull_meV_per_atom": 10, "band_gap_eV": 0.0, "states_at_fermi_level_per_eV_per_atom": 0.07, "unenhanced_sommerfeld_coefficient_mJ_per_K2_per_mol_of_atoms": 0.16, "density_g_per_cm3": 7.23, "volume_Å3_per_atom": 12.33, "magnetic_order": "ferrimagnetic", "kind_of_order_is_decided_in_this_method": false, "net_moment_μB_per_formula_unit": 0.0, "formation_energy_with_spin_orbit_eV_per_atom": -2.785, "band_gap_with_spin_orbit_eV": 0.0, "states_at_fermi_level_with_spin_orbit_per_eV_per_atom": 0.07, "dimensions_of_bonding": 3, "is_polar": false, "nearest_neighbours_Å": {"Mn–O": 1.91, "Sr–O": 2.47, "Cm–O": 2.63}, "neighbours": {"Sr": "9 O (1 at 2.47, 4 at 2.67 and 4 at 2.73 Å)", "Mn": "6 O (1 at 1.91 and 5 at 1.93 Å) [MnO₆ octahedron, angles 86 to 94°]", "Cm": "12 O (8 at 2.63 and 4 at 2.73 Å) [CmO₁₂ cuboctahedron]", "O1": "2 Mn at 1.93 Å (180° apart) and 4 Cm at 2.73 Å", "O2": "1 Mn at 1.91 Å and 5 Sr (1 at 2.47 and 4 at 2.73 Å)", "O3": "2 Mn at 1.93 Å (172° apart), 2 Cm at 2.63 Å and 2 Sr at 2.67 Å"}, "shortest_distances_of_other_pairs_Å": {"Sr–Mn": 3.22, "Mn–Cm": 3.34, "Sr–Cm": 3.65, "Sr–Sr": 3.81, "Mn–Mn": 3.85, "Cm–Cm": 3.85}, "lowest_mixture_of_other_formulas": [{"formula": "SrMn3Cm2O9", "space_group": "Pnma", "share_of_atoms": 0.417, "formation_energy_eV_per_atom": -2.782, "structure_is_by_analogy": true}, {"formula": "Sr3Mn2CmO8", "space_group": "Amm2", "share_of_atoms": 0.389, "formation_energy_eV_per_atom": -2.861, "structure_is_by_analogy": true}, {"formula": "Sr2MnO4", "space_group": "I4/mmm", "share_of_atoms": 0.194, "formation_energy_eV_per_atom": -2.74, "structure_is_from": "the Materials Project"}], "energy_above_that_mixture_meV_per_atom": 10}, "notes_on_the_results": {"notes": ["Through its 9 O, Sr shares faces with 4 Sr, 4 Mn and 1 Cm, edges with 4 Sr, and corners with 4 Sr, 1 Mn and 4 Cm. Through its 6 O, Mn shares faces with 4 Sr and 4 Cm, and corners with 1 Sr and 5 Mn (Mn–O–Mn 172 to 180°). Through its 12 O, Cm shares faces with 2 Sr, 8 Mn and 4 Cm, and corners with 8 Sr and 4 Cm.", "The formation energy is relative to fcc Sr (ferromagnetic in r²SCAN, unlike the real metal; the moments lower that metal by about 8 meV per Sr atom), Mn's fitted energy, antiferromagnetic distorted double hcp Cm and O₂'s fitted energy.", "Another structure of this formula, one built by analogy with a form of Sr₂NdMn₂O₇, in space group I4mm, lies 4 meV per atom below the crystal, which counts as a tie, and has nearly the same volume.", "The relaxed crystal is itself among the listed phases, one built by analogy with a form of Sr₂NdMn₂O₇.", "The magnetic order is undecided, since the lowest states are too close to rank with confidence.", "The Mn ions lie on a symmetry axis and, by a rough count from the net moment, may have their d level partly filled, and no run started from a Jahn–Teller distortion that alternates from ion to ion. So r²SCAN+U could have missed a gap that needs such a distortion, or an order of the orbitals or charges.", "Occupations of the d shells' natural orbitals, out of 1 for each spin, with U = 1.7 eV on Mn: Mn, majority 1.00, 0.99 × 2, 0.70, 0.55 and minority 0.26, 0.23, 0.11 × 2, 0.10.", "The electrons with a U may settle in several states, and this is the lowest that a search found in this cell.", "The crystal comes out as a metal with its U, which suits insulators: a U favours moments, and an order of charges or orbitals that would open a gap can be missed."]}, "run_times": {"relaxation_and_ground_state": ["r²SCAN+U single point, 8 runs (12 atoms, spin-polarised): from 15 s (49 k-points, light settings) to 90 s (243 k-points, light settings) on 4 vCPUs (Intel Xeon), summing to 5.3 min.", "r²SCAN+U single point, 14 runs (spin-polarised): from 14 s (24 atoms, 100 k-points, light settings) to 2.6 min (48 atoms, 144 k-points, light settings) on 16 vCPUs, summing to 9.7 min.", "r²SCAN+U search for the lowest filling of the orbitals, 2 runs (12 atoms, 25 k-points, spin-polarised, light settings): 11 to 35 s each on 4 vCPUs (Intel Xeon).", "r²SCAN+U relaxation, 6 runs (spin-polarised): from 1.8 min (24 atoms, 392 k-points, 5 steps) to 5.0 min (24 atoms, 392 k-points, 4 steps) on 16 vCPUs (Intel Xeon), summing to 16 min.", "r²SCAN+U single point with band energies, 2 runs (12 atoms, 784 k-points, spin-polarised): 23 s (bands at 14 k-points) and 70 s (bands at 157 k-points) on 16 vCPUs (Intel Xeon).", "r²SCAN+U single point with density of states (12 atoms, 144 k-points, 1,152-point k-mesh for the density of states, spin-polarised): 29 s on 16 vCPUs (Intel Xeon).", "r²SCAN+U+SOC single point with density of states (12 atoms, 144 k-points, 1,152-point k-mesh for the density of states): 2.2 min on 16 vCPUs (Intel Xeon).", "Together these used 8.4 vCPU-hours."]}}